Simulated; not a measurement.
{"formula": "K2SrCuCl5", "space_group": "Cmc2_1", "property": "effective masses", "method": {"name": "r²SCAN+rVV10 without spin–orbit coupling or phonons, as the bare bands' conductivity masses, averaged over each edge's carriers at 300 K", "program": "The DFT code and BoltzTraP2 26.3.1", "known_error": "We have no test on bands as narrow as its holes', whose masses depend strongly on the functional, and whose real carriers often hop as small polarons, while in our tests the electrons' masses of 12 semiconductors were 8% off HSE06's."}, "notes": ["A carrier's mass is the harmonic mean over directions.", "The distance to the next band is the least at one k-point, among the states within 0.1 eV of the edge.", "Values are capped at 50 mₑ. A heavier mass is only rough, and the interpolation's noise can make it far too light.", "Coordinates of k are in the reciprocal axes of the conventional cell.", "The remaining notes are on the crystal's structure and ground state.", "r²SCAN binds monovalent Cu in halides too weakly against divalent Cu and the metal, by 0.3 to 0.5 eV for each Cu atom in our tests against measurement. So it makes the real CuCl, CuBr and CuI unstable, and halides with less Cu too stable.", "r²SCAN+rVV10 puts Cu's and Ag's filled d levels too high, so such a compound's gap is typically 1 to 2 eV too narrow, and can close."], "values": {"electron_mass_mₑ": 0.45, "electron_masses_by_direction_mₑ": {"along a": 0.34, "along c": 0.49, "along b": 0.59}, "electron_density_of_states_mass_mₑ": 0.45, "effective_density_of_conduction_states_at_300_K_per_cm3": 7.7e+18, "conduction_bottom_at": "Γ", "distance_to_the_next_conduction_band_eV": 0.44, "hole_mass_mₑ": 3.7, "hole_masses_by_direction_mₑ": {"along a": 1.7, "along c": 4.7, "along b": "over 50"}, "hole_density_of_states_mass_mₑ": 5.2, "effective_density_of_valence_states_at_300_K_per_cm3": 2.9e+20, "valence_top_at": "zone-boundary point k = (0, 1, 0)", "distance_to_the_next_valence_band_eV": 0.0}, "structure": {"cell": {"a": 4.144, "b": 17.833, "c": 12.85}, "sites": [["K", "4a", 0, 0.109, 0], ["K", "4a", 0, 0.1217, 0.344], ["Sr", "4a", 0, 0.1892, 0.656], ["Cu", "4a", 0, 0.4546, 0.2659], ["Cl", "4a", 0, 0.0284, 0.6831], ["Cl", "4a", 0, 0.2955, 0.0034], ["Cl", "4a", 0, 0.3197, 0.3131], ["Cl", "4a", 0, 0.3468, 0.6713], ["Cl", "4a", 0, 0.4923, 0.9264]], "relaxed_in": "r²SCAN+rVV10", "starting_structure": "a calculated one from the Alexandria database"}, "ground_state": {"method": "r²SCAN+rVV10", "program": "dft", "energy_above_hull_meV_per_atom": 33, "magnetic_order": "none"}, "notes_on_the_results": {"notes": ["The valence band comes within 0.02 eV of its top at Γ too.", "Holes, whose edge lies at the zone-boundary point k = (0, 1, 0): 1.70 mₑ along a, 4.70 along c and 1300 along b, with a harmonic mean of 3.74. Their band comes within 0.02 eV of that edge at Γ, where the gap counts as direct. Their density-of-states mass, with all bands and valleys, is 5.15 mₑ. At the edge's own wavevector, the next band lies 0.08 eV lower. Among the states within 0.1 eV of the edge, that vertical distance falls to zero."]}, "run_times": {"this_property": ["r²SCAN+rVV10 single point with band energies, 5 runs (18 atoms, 24 k-points): from 22 s (bands at 28 k-points) to 70 s (bands at 320 k-points) on 16 vCPUs, summing to 3.5 min.", "r²SCAN+rVV10 single point with band energies, 2 runs (18 atoms, 24 k-points): 22 s (bands at 1 k-point) and 32 s (bands at 9 k-points) on 4 vCPUs (Intel Xeon).", "BoltzTraP2, band interpolation and Boltzmann transport (18 atoms, 8 bands, 244 irreducible k-points): 13 s on 4 vCPUs (AMD EPYC).", "Together these used 60 vCPU-minutes."]}}